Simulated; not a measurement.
{"formula": "Na3HoI6", "space_group": "C2", "property": "orbital make-up of the electronic states", "method": {"name": "r²SCAN+rVV10, with Löwdin's projections of the states", "program": "our DFT code", "known_error": "In our tests on 61 crystals, our DFT code and VASP agreed within 0.05 eV on a centre and 1 point on a share nine times in ten, but another choice of orbitals often changes a share by 10 to 60% of itself, and typically moves a centre by 0.1 eV, or by 0.3 for an early metal's d and 0.7 for a metal's p."}, "notes": ["Our DFT code projects the states on free atoms' orbitals, made orthogonal by Löwdin's method, and our own script averages over energy, so counts and shares are approximate.", "A shell's centre is the mean energy of the middle 80% of its filled states, over all its element's atoms, and its marks are the means around their 10% and 90% points. Its count includes its share of the bonds, so a formally empty shell has one too.", "Energies are from the valence-band top, and states are counted down to −17 eV. A shell may have gaps between its marks, so its centre is a mean and needn't be a level. Weight in a distant band can pull a mark far out, and the centre too.", "The shares of the highest filled and the lowest empty state are means over any states that are degenerate with them. Those within 0.3 eV can differ, since a flatter band nearby can outweigh that state.", "The rest of the states lies in shells that aren't named, such as most elements' outer s, or in no orbital, as between the atoms. Most metals' empty p shells aren't projected on, so their neighbours' counts and shares take in part of that weight.", "The d shell of Ho is wide enough to take in part of the neighbours' states, so its weight in the filled states can be too high.", "These states are calculated without spin–orbit coupling, which would split I 5p.", "The remaining notes are on the crystal's structure and ground state.", "Ho is calculated as trivalent, with its 4f electrons held in the core, so their moment and levels are left out. Its PAW file is pslibrary's, regenerated with an added f projector that was set by agreement with VASP.", "The gap in r²SCAN+rVV10 is usually too narrow, but the 4f levels that are left out, above all Pr's and Tb's, can really lie inside a wide gap, and make the real one narrower still.", "With spin–orbit coupling a gap in r²SCAN+rVV10 is usually too narrow, so it needn't be nearer the real one than the gap without.", "The ground state's values with spin–orbit coupling are our DFT code's without it, plus the changes that VASP finds in r²SCAN, since our DFT code can't add it with our PAW files that hold 4f electrons in the core."], "caution": "The crystal's structure or ground state is in some doubt; see the notes after the results.", "values": {"filled_shells": {"Ho 5d": {"electrons_per_atom": 1.8, "centre_eV": null, "lower_mark_eV": null, "upper_mark_eV": -1.0}, "I 5p": {"electrons_per_atom": 5.5, "centre_eV": -1.15, "lower_mark_eV": -2.2, "upper_mark_eV": -0.3}}, "shares_within_0.3_eV_of_the_valence_band_top_percent": {"I 5p": 99, "Ho 5d": 1, "the rest": 1}, "shares_within_0.3_eV_of_the_conduction_band_bottom_percent": {"Ho 5d": 80, "I 5p": 9, "the rest": 11}, "shares_of_the_highest_filled_state_percent": {"I 5p": 99, "the rest": 1}, "shares_of_the_lowest_empty_state_percent": {"Ho 5d": 78, "I 5p": 7, "the rest": 15}}, "structure": {"cell": {"a": 7.739, "b": 13.327, "c": 7.681, "beta": 110.08}, "sites": [["Na", "2a", 0, 0, 0], ["Na", "2a", 0, 0.3352, 0], ["Na", "2b", 0, 0.4965, 0.5], ["Ho", "2a", 0, 0.6681, 0], ["I", "4c", 0.2429, 0.5094, 0.2466], ["I", "4c", 0.2359, 0.6678, 0.7584], ["I", "4c", 0.2425, 0.8264, 0.2462]], "relaxed_in": "r²SCAN+rVV10", "starting_structure": "a calculated one, made by putting other elements into a structure from the Materials Project or the Crystallography Open Database and relaxing it with the learned potential PET-OMat"}, "ground_state": {"method": "r²SCAN+rVV10", "program": "our DFT code", "energy_above_hull_meV_per_atom": 10, "magnetic_order_without_4f_moments": "none"}, "notes_on_the_results": {"notes": ["Part of Ho 5d lies far down, among the s bands, which pull its lower mark down to −10.1 eV, and can pull its centre too, which comes out at −2.36 eV, so neither is given as a value.", "The remaining notes are on the crystal's structure and ground state.", "Learned potentials relaxed some other structures of this formula and put them higher, and DFT didn't calculate them, so one may still be lower.", "The ground state's band edges weren't searched for again with spin–orbit coupling, so its gap with that may be too wide."]}, "run_times": {"this_property": ["Our DFT code, r²SCAN+rVV10 single point with density of states (10 atoms, 4×4×4 k-mesh, 648-point k-mesh for the density of states): 1.7 min on 16 vCPUs (Intel Xeon)."]}}